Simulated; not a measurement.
{"material": "amorphous La₂Si₂O₇", "defect": "Sr in place of La", "method": "These results are calculated by density functional theory, in the hybrid HSE06 unless a key names another functional. The film is modelled by 6 periodic cells, with no surface, which were chosen from 8 for a low energy, a wide gap and few dangling bonds. First the learned potential PET-MAD-S 1.6 quenched them from the melt at about 70 K/ps, with springs to keep hot anions from pairing. r²SCAN then aged each by keeping whichever of over 100 local disturbances lowered it, and r²SCAN+rVV10 relaxed it to zero stress. Plain r²SCAN then relaxed its atoms once more. Each site is a random La atom of a cell. The film only relaxes about the defect, and isn't melted or annealed with it, so an impurity that was there during growth may be bonded otherwise. Our plane-wave PAW DFT code relaxed each charge at fixed volume and spin, first in r²SCAN (500 eV) from distorted starts and from the neighbouring charges' structures, and then in HSE06 (450 eV) from the best of those, at Γ. Spin–orbit coupling and zero-point motion are left out. Charged cells have Kumagai and Oba's correction, and vertical levels that of Gake et al., both in our own code, with the film's dielectric constants from perturbation theory in r²SCAN, at Γ in one to three of its cells.", "known_error": "In our tests, mostly on vacancies, H and main-group guests in oxides and nitrides, a site's thermodynamic level in HSE06 moved by 0.05 eV in VASP at the same structures (root mean square), by 0.2 in a cell four times as large, and by 0.2 with 60% more starts, which moved a mean of six sites by 0.1. Most hardly moved, and a few by 1 eV or more. Those starts moved HSE06's vertical levels by 0.4 eV, and formation energies in both HSE06 and r²SCAN by 0.2, apart from two sites in Si₃N₄. Where we compared them, HSE06's gaps of such cells lay from about 1.5 eV under measured ones (SiO₂ and AlN) to about 1 over (Nb₂O₅), so whether a level near an edge is in a real film's gap isn't settled.", "check_against_measurements": "In HSE06, eleven vertical levels in amorphous oxides were 0.9 eV from measured absorption, photoemission and detrapping energies (root mean square), which misses our bar of 0.6, though an absorption also has the attraction that these leave out. The error in a change was 1.2 eV, against 2.1 for predicting none. HSE06's thermodynamic levels in two silicate glasses failed against redox potentials in melts: under 80% of pairs were in order, and changes were worse than predicting none. A melt compensates each charge and these cells don't, and the errors follow the defect's charge, by about 1 eV for each unit.", "definitions": "A level is the Fermi level at which two relaxed charges are equal in energy, whatever barrier lies between them. A vertical level keeps the atoms of its first charge, and has no attraction between electron and hole. Each method's edges are its own highest filled and lowest empty levels of the same cell with nothing added. They can be tail states, and they and the film's own traps can lie on the miscoordinated atoms that a fast quench leaves. U is the level at which a charge gains an electron less that at which it loses one. It is given only at sites where every carrier is on or beside the defect, and the spin on the Sr changes in both steps with no bond between anions made or broken, so its mean needn't be the difference of the mean levels. A carrier counts as spread if under about half of it lies in a sphere of 15 atoms' volume. So small a cell can't hold a shallow, hydrogen-like state. A state with no unpaired electron is spin-restricted. Each method has its own state of each charge, which is the lowest that it found, except that one with a spread carrier has to be 0.7 eV lower to count, and one with a carrier trapped elsewhere 0.5 eV. Charges that weren't tried can be lower, as the film itself can trap further carriers. A bond is any contact within 0.45 Å of the covalent radii's sum that no third atom bridges at over 80°. Formation energies have the Fermi level at the method's own valence edge, and exchange atoms with fcc Sr and double hcp La. They leave out what the glass itself gained, where undoing the defect shows a gain. If the Sr held all the change, its formal valence would be the charge plus 3. An atom's spin or share is that in its Voronoi cell.", "charges_tried": ["0", "−1"], "site": "4 of 6", "place_angstrom": [7.69, 0.69, 6.08], "bonds_of_the_La_that_was_there_in_r2scan": "O at 2.31, O at 2.40, O at 2.44, O at 2.52, O at 2.59, O at 2.67, O at 2.80, O at 2.85 Å", "the_host_cells_atoms_by_number_of_bonds_in_r2scan": {"La": {"7": 9, "8": 11}, "O": {"2": 6, "3": 37, "4": 27}, "Si": {"4": 20}}, "structure_before_relaxing_made_from_the_r2scan_host": {"lattice_angstrom": [[11.594, 0.433, 0.045], [0.423, 11.785, 0.27], [0.039, 0.266, 11.547]], "positions_angstrom": {"La1": [11.69, 1.93, 10.13], "La2": [5.4, 6.69, 3.81], "La3": [5.54, 3.78, 9.03], "La4": [1.68, 7.11, 2.46], "La5": [2.42, 5.55, 10.55], "La6": [10.77, 10.12, 4.49], "La7": [8.14, 5.8, 6.64], "La8": [7.86, 1.91, 0.59], "La9": [6.94, 9.87, 1.71], "La10": [2.31, 8.51, 5.87], "La11": [8.22, 9.17, 9.61], "La12": [11.23, 7.42, 8.13], "La13": [4.3, 11.31, -0.35], "La14": [8.88, 5.69, 10.52], "La15": [5.72, 9.76, 6.34], "La16": [11.24, 1.86, 6.17], "La17": [9.52, 6.13, 2.95], "La18": [2.5, 3.75, 3.77], "La19": [3.79, 1.37, 6.9], "O20": [11.83, 5.57, 4.06], "O21": [1.17, 5.06, 8.59], "O22": [5.04, 6.18, 0.65], "O23": [7.42, 1.89, 9.53], "O24": [5.51, 12.78, 9.32], "O25": [6.96, 2.61, 4.5], "O26": [6.04, 2.8, 6.89], "O27": [5.96, 5.86, 8.06], "O28": [0.39, 9.15, 11.38], "O29": [3.55, 8.46, 3.29], "O30": [6.94, 7.68, 5.48], "O31": [5.33, 1.5, 0.43], "O32": [8.02, 8.3, 3.1], "O33": [1.81, 0.94, 11.66], "O34": [9.4, 1.95, 4.73], "O35": [0.67, 3.67, 10.91], "O36": [2.05, 1.39, 5.09], "O37": [5.17, 3.83, 1.8], "O38": [0.91, 8.43, 4.11], "O39": [6.08, 4.99, 5.26], "O40": [8.93, 7.01, 8.53], "O41": [1.37, 4.0, 6.07], "O42": [10.89, 7.77, 1.8], "O43": [10.59, 5.49, 6.58], "O44": [0.71, 11.15, 8.43], "O45": [10.34, 11.55, 6.72], "O46": [8.82, 4.54, 4.57], "O47": [3.11, 2.29, 1.72], "O48": [8.54, 3.02, 2.39], "O49": [0.53, 2.5, 1.81], "O50": [6.31, 8.57, 8.31], "O51": [4.29, 7.69, 7.0], "O52": [1.46, 4.9, 1.29], "O53": [5.73, 9.53, 3.85], "O54": [9.49, 2.04, 7.83], "O55": [4.49, 10.74, 1.95], "O56": [4.0, 3.8, 10.99], "O57": [3.32, 5.77, 3.69], "O58": [3.26, 3.56, 8.01], "O59": [9.45, 9.68, 0.51], "O60": [6.91, 4.52, 11.41], "O61": [11.02, 10.83, 2.35], "O62": [8.01, 4.22, 8.55], "O63": [0.96, 11.17, 5.2], "O64": [8.16, 10.04, 5.28], "O65": [7.0, 11.34, 10.95], "O66": [2.44, 0.51, 9.03], "O67": [9.53, 3.19, 10.31], "O68": [7.12, 7.39, 10.9], "O69": [3.52, 10.73, 4.56], "O70": [10.12, 7.74, 10.82], "O71": [5.87, 11.94, 6.24], "O72": [5.31, 8.88, 0.04], "O73": [7.66, 11.35, 8.43], "O74": [1.63, 0.33, 2.7], "O75": [1.45, 7.59, 9.46], "O76": [4.32, 2.97, 4.97], "O77": [2.56, 7.76, 11.76], "O78": [3.18, 10.48, 7.41], "O79": [0.26, 9.03, 6.87], "O80": [9.88, 0.77, 11.46], "O81": [1.09, 6.57, 6.18], "O82": [2.54, 9.91, 10.04], "O83": [10.27, 9.83, 8.85], "O84": [8.49, 11.58, 1.96], "O85": [7.05, 5.7, 2.22], "O86": [4.61, 7.21, 9.77], "O87": [10.37, 4.9, 1.03], "O88": [0.79, 2.45, 7.99], "O89": [9.53, 7.72, 5.08], "Si90": [0.27, 3.86, 0.87], "Si91": [10.62, 8.49, 0.39], "Si92": [7.01, 12.23, 9.6], "Si93": [9.93, 11.14, 1.26], "Si94": [1.67, 3.8, 7.73], "Si95": [8.14, 8.49, 4.73], "Si96": [11.13, 10.62, 7.77], "Si97": [1.75, 8.6, 10.66], "Si98": [2.35, 10.9, 8.71], "Si99": [4.25, 9.9, 3.3], "Si100": [8.48, 3.08, 3.99], "Si101": [5.8, 3.42, 5.39], "Si102": [5.27, 7.3, 8.23], "Si103": [6.13, 5.0, 1.11], "Si104": [5.52, 7.63, 11.11], "Si105": [1.83, 0.02, 4.26], "Si106": [8.7, 2.83, 8.96], "Si107": [11.91, 5.7, 5.68], "Si108": [1.73, 1.4, 1.53], "Si109": [4.41, 2.76, 0.8], "Sr110": [7.69, 0.69, 6.08]}}, "gap_in_hse06_ev": 5.71, "gap_in_r2scan_ev": 4.49, "levels": [{"charges": "0/−1", "above_valence_edge_in_hse06_ev": 0.93, "below_conduction_edge_in_hse06_ev": 4.79, "above_valence_edge_in_r2scan_ev": 0.1, "notes_on_hse06": ["Here the spin changes on the atoms beside the Sr, and hardly on the Sr itself."]}], "vertical_levels": [{"from_charge": "0", "to_charge": "−1", "above_valence_edge_in_hse06_ev": 2.68, "below_conduction_edge_in_hse06_ev": 3.03}], "states_in_hse06": [{"charge": "0", "unpaired_electrons": 1, "carriers": "on or beside the defect", "lowest_of_the_charges_tried_at_fermi_levels": "below 0.93 eV", "formation_energy_in_r2scan_ev": 3.71, "bonds_of_the_added_Sr": "O at 2.41, O at 2.47, O at 2.48, O at 2.48, O at 2.54, O at 2.61, O at 3.01 Å", "atoms_with_most_spin": [{"atom": "O71", "spin": 0.91, "from_the_added_atom_angstrom": 2.5, "bonds": "La at 2.35, La at 2.41, Sr at 2.48 Å"}], "other_minima": [{"uncorrected_energy_over_this_in_hse06_ev": -0.33, "unpaired_electrons": 1, "carriers": "some trapped elsewhere in the film"}, {"uncorrected_energy_over_this_in_hse06_ev": 0.41, "unpaired_electrons": 1, "carriers": "some trapped elsewhere in the film"}], "unpaired_electrons_tried_in_either_method": [1], "starts": {"HSE06": 4, "r²SCAN": 9}, "largest_force_ev_per_angstrom": 0.021, "relaxed_positions_of_atoms_that_moved_over_0.15_angstrom": {"La2": [5.45, 6.53, 3.8], "La15": [5.92, 9.7, 6.42], "La19": [3.61, 1.48, 7.01], "O23": [7.46, 1.76, 9.4], "O26": [5.87, 2.73, 6.93], "O29": [3.78, 8.4, 3.5], "O32": [7.86, 8.24, 3.03], "O34": [9.43, 2.13, 4.84], "O38": [1.06, 8.51, 4.1], "O46": [8.73, 4.65, 4.52], "O53": [5.82, 9.89, 3.94], "O54": [9.85, 2.01, 8.15], "O61": [10.91, 10.86, 2.45], "O62": [8.07, 4.1, 8.43], "O65": [6.97, 11.25, 10.77], "O67": [9.41, 3.21, 10.42], "O71": [5.73, 12.02, 6.1], "O73": [7.33, 11.28, 8.17], "O88": [0.97, 2.43, 7.93], "O89": [9.54, 7.7, 4.89], "Si92": [6.92, 12.19, 9.44], "Sr110": [7.76, 0.62, 5.87]}}, {"charge": "−1", "unpaired_electrons": 0, "lowest_of_the_charges_tried_at_fermi_levels": "above 0.93 eV", "formation_energy_in_r2scan_ev": 3.81, "correction_included_in_hse06_ev": 0.2, "bonds_of_the_added_Sr": "O at 2.41, O at 2.47, O at 2.48, O at 2.55, O at 2.58, O at 2.73, O at 2.83 Å", "unpaired_electrons_tried_in_either_method": [0], "starts": {"HSE06": 1, "r²SCAN": 7}, "largest_force_ev_per_angstrom": 0.033, "relaxed_positions_of_atoms_that_moved_over_0.15_angstrom": {"La15": [5.87, 9.78, 6.34], "O34": [9.45, 2.11, 4.87], "O54": [9.8, 2.02, 8.17], "O67": [9.45, 3.25, 10.46]}}]}